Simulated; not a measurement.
{"material": "amorphous SiO₂/largely crystalline HfO₂ with an oxide layer of 75% Sn and 25% La", "family": "dipole layers between amorphous silica and largely crystalline hafnia", "design": {"dopant": "Sn", "codopant": "La", "share": 25}, "added_cations_1e14_per_cm2": {"La": 1.81, "Sn": 5.44}, "method": "Learned potentials made this structure. NEP89 quenched the two films, and PET-MAD relaxed them, and then, with every mass set to 25 u, melted the middle of the stack at 5000 K, held it at 3200 K for 4.5 ps, cooled it to 1400 K in 9 ps and then to 100 K, and relaxed it. r²SCAN at 500 eV (PAW, Γ point, dipole correction) then relaxed it for up to 12 steps, towards 0.12 eV/Å. Atoms tagged 0 stayed where the potentials put them, and those tagged 2 moved as one body. The undoped stacks' and crystalline oxides' values were calculated beforehand in the DFT code, with the same PAW files. A threshold shift is the vacuum step of a blank, which is the same stack with a layer of HfO₂, less this stack's.", "check_against_measurements": "This method missed its check: for six elements, differences between mean shifts were 0.32 V off, where 0.25 was allowed and predicting no change gives 0.44. That supports a large change's direction, and not its size. The other quantities are unchecked. No measured shift was compared for Sn.", "limits": "There is no silicon channel, gate metal or fixed charge, and the layer was put at the interface by hand. The potentials have no explicit long-range electrostatics. PET-MAD's energies favour large dipoles more than r²SCAN's do, so it probably exaggerates differences between layers. The slab's free faces can set its gap. The melt's height is fixed by an assumed volume for each oxide, which the added thickness mostly repeats.", "note": "This is one small glass. Its step scatters from glass to glass by 0.6 to 1.2 V, depending on the layer, so only the mean of many is a prediction. A state's shares are as the DFT code divides it among the atoms, and another division would give other shares.", "zero_of_the_shifts": "The blank only adds HfO₂ to HfO₂, which should shift nothing, yet its vacuum step lies 0.26 ± 0.05 V from that of the stack with no layer, for an unknown cause. So the zero of these shifts is unsure by about that much, and those from the blank were mostly more negative than the measured ones. This layer's mean shift is negative from the blank and positive from the stack with no layer, so the calculation doesn't show which way it moves a threshold.", "threshold_shift_of_all_cells_V": {"mean": -0.218, "standard_error": 0.074, "cells": 124, "mean_from_the_stack_with_no_layer": 0.048}, "r2SCAN": {"vacuum_step_hafnia_less_silica_eV": -1.259, "slab_gap_eV": 3.389, "highest_filled_state_shares": {"Si": 0.0, "O": 0.96, "Hf": 0.04, "Sn": 0.0, "La": 0.0}, "lowest_empty_state_shares": {"Si": 0.03, "O": 0.6, "Hf": 0.06, "Sn": 0.29, "La": 0.01}, "threshold_shift_V": -0.582, "largest_force_left_eV_per_angstrom": 0.075, "dopants": {"La": {"effective_coordination_number": 4.88, "oxygen_bond_angstrom": 2.368, "share_of_its_oxygens_on_Si": 0.45, "share_of_its_oxygens_on_Hf": 0.45}, "Sn": {"effective_coordination_number": 5.3, "oxygen_bond_angstrom": 2.044, "share_of_its_oxygens_on_Si": 0.31, "share_of_its_oxygens_on_Hf": 0.62}}, "Si_O_Si_bridges": 43, "oxygens_on_one_Si": 10, "O_O_bonds": 0}, "structure_from_the_learned_potentials": {"cell_angstrom": [10.5, 10.5, 29.0], "elements": "Si O O O O Si Si O O O Si O Si O O Si Si O Si Si O O O O O O O Si O O Si O O O O O O O Si O Si Si O O Si O Si O O O O Si O O O O Si O O O Si O O Si O O Si O O Si Si Si O O O O Hf O O Hf Hf O O O O O Hf O O O O O Hf O O O Hf O O O O O O Hf O O Hf Hf Hf O O O O O Hf O O Hf Hf Hf O O Hf O O Hf O O O O Hf Hf O O Hf O Hf O Hf Hf O Hf Hf O Sn Sn O O O O O O O O Sn Sn La O O O Sn La O O O Sn O", "tags": "11111010010010001101010101001101001111001001101010010010000111100101101111211121121112111212112221221111212212122111111222222121212211222212222211111111111111111111111", "positions_angstrom": [[6.995, 4.457, 11.896], [1.08, 4.318, 15.155], [2.704, 8.627, 10.249], [9.148, 7.382, 13.127], [5.733, 4.311, 12.871], [1.683, 9.349, 5.845], [9.229, 6.784, 9.538], [3.358, 4.165, 8.441], [4.925, 0.256, 5.602], [8.522, 7.92, 10.46], [9.61, 0.079, 6.029], [5.833, 0.377, 8.069], [3.309, 1.777, 11.332], [0.012, 7.313, 8.721], [5.95, 8.423, 5.273], [5.747, 9.278, 8.339], [7.881, 2.356, 9.946], [0.264, 4.1, 12.259], [7.364, 8.308, 6.117], [6.125, 1.044, 11.976], [2.105, 6.207, 7.688], [7.216, 6.017, 11.611], [8.967, 1.576, 5.851], [8.255, 3.873, 12.747], [4.511, 8.769, 7.394], [5.357, 8.648, 9.786], [7.072, 8.589, 7.7], [4.584, 9.181, 5.8], [7.036, 3.685, 10.428], [2.791, 0.302, 11.681], [1.116, 0.447, 8.15], [0.128, 0.212, 20.139], [8.209, 4.13, 6.541], [3.106, 8.949, 5.122], [6.972, 8.339, 12.596], [1.601, 6.261, 12.204], [9.284, 2.387, 10.794], [5.386, 10.148, 12.126], [8.014, 2.541, 6.773], [8.266, 6.064, 8.442], [8.029, 7.37, 11.912], [0.682, 6.831, 7.316], [0.907, 7.991, 6.238], [2.349, 2.847, 11.993], [5.466, 8.75, 12.907], [1.533, 2.036, 8.135], [9.527, 3.032, 12.263], [8.243, 2.182, 8.345], [1.512, 4.933, 9.956], [2.145, 10.183, 7.157], [6.48, 2.259, 6.365], [1.768, 9.76, 10.952], [10.131, 0.107, 7.587], [10.202, 5.732, 6.66], [4.786, 2.027, 12.01], [7.892, 6.78, 5.948], [8.597, 5.654, 6.892], [3.987, 2.076, 7.175], [8.492, 9.428, 5.709], [9.761, 5.782, 10.705], [0.718, 5.338, 11.292], [3.814, 6.387, 9.786], [7.004, 1.126, 10.614], [5.31, 1.259, 6.806], [0.48, 10.253, 5.151], [3.563, 1.914, 9.756], [3.064, 2.584, 8.373], [1.066, 10.489, 9.691], [4.387, 7.793, 12.106], [2.675, 5.5, 9.008], [4.082, 7.842, 10.462], [8.667, 7.783, 14.67], [0.869, 2.688, 19.728], [10.171, 7.748, 15.373], [2.051, 9.268, 22.064], [10.128, 2.051, 13.401], [5.539, 9.84, 19.092], [2.994, 6.52, 15.459], [9.05, 9.268, 22.063], [2.099, 0.995, 19.641], [8.825, 9.736, 18.974], [3.801, 8.942, 23.877], [9.574, 7.873, 19.203], [4.888, 7.91, 18.946], [7.423, 1.318, 16.144], [2.047, 1.295, 21.863], [6.764, 5.466, 16.434], [0.392, 5.261, 20.218], [10.109, 9.696, 17.331], [5.55, 4.016, 22.063], [7.221, 9.998, 20.235], [9.051, 4.02, 22.066], [5.588, 6.047, 19.338], [10.196, 2.242, 16.681], [3.8, 1.249, 23.817], [0.299, 6.501, 23.828], [3.802, 10.38, 22.347], [9.114, 3.864, 18.719], [7.3, 6.5, 23.823], [2.051, 4.019, 22.062], [7.272, 5.455, 20.342], [7.287, 6.373, 18.112], [3.391, 2.653, 19.804], [5.454, 2.67, 20.0], [0.303, 3.69, 23.876], [4.828, 1.085, 15.215], [5.55, 7.795, 23.453], [0.299, 10.382, 22.348], [10.386, 4.119, 16.794], [7.299, 3.69, 23.878], [4.71, 5.992, 17.251], [0.299, 8.943, 23.876], [9.048, 1.296, 21.866], [5.39, 4.078, 15.715], [3.319, 4.721, 16.069], [2.469, 9.035, 15.729], [5.947, 3.997, 18.488], [7.486, 2.595, 17.752], [9.051, 5.907, 19.462], [9.05, 7.796, 23.454], [9.051, 6.547, 21.869], [3.802, 6.499, 23.825], [5.55, 2.544, 23.453], [5.548, 1.295, 21.867], [0.3, 1.249, 23.82], [3.647, 7.818, 17.009], [7.298, 8.941, 23.878], [7.164, 9.495, 17.712], [5.548, 6.543, 21.869], [8.168, 4.073, 16.384], [9.05, 2.544, 23.452], [2.049, 7.797, 23.457], [2.367, 0.869, 17.733], [7.418, 2.641, 20.218], [0.301, 5.134, 22.354], [5.551, 9.266, 22.061], [3.801, 5.133, 22.352], [7.301, 1.248, 23.824], [9.423, 2.27, 20.074], [7.301, 5.132, 22.351], [2.049, 6.547, 21.872], [2.05, 2.544, 23.449], [7.302, 10.382, 22.35], [3.8, 3.69, 23.877], [6.353, 10.128, 15.841], [2.108, 4.282, 19.647], [1.983, 4.374, 17.619], [4.656, 9.704, 17.057], [6.817, 1.56, 13.349], [0.85, 9.19, 12.111], [5.795, 1.36, 18.539], [3.832, 10.452, 20.155], [2.051, 7.618, 18.079], [1.686, 1.108, 14.767], [1.53, 2.876, 13.793], [5.328, 2.806, 14.125], [9.749, 0.576, 15.376], [5.256, 8.882, 14.513], [10.016, 5.996, 17.549], [7.575, 6.708, 15.16], [3.095, 0.394, 15.993], [1.583, 7.808, 13.749], [8.08, 9.293, 14.94], [3.381, 3.372, 14.513], [8.748, 1.222, 18.555], [0.23, 7.835, 17.392], [3.856, 5.198, 20.149]]}, "structure_after_r2SCAN": {"cell_angstrom": [10.5, 10.5, 29.0], "elements": "Si O O O O Si Si O O O Si O Si O O Si Si O Si Si O O O O O O O Si O O Si O O O O O O O Si O Si Si O O Si O Si O O O O Si O O O O Si O O O Si O O Si O O Si O O Si Si Si O O O O Hf O O Hf Hf O O O O O Hf O O O O O Hf O O O Hf O O O O O O Hf O O Hf Hf Hf O O O O O Hf O O Hf Hf Hf O O Hf O O Hf O O O O Hf Hf O O Hf O Hf O Hf Hf O Hf Hf O Sn Sn O O O O O O O O Sn Sn La O O O Sn La O O O Sn O", "tags": "11111010010010001101010101001101001111001001101010010010000111100101101111211121121112111212112221221111212212122111111222222121212211222212222211111111111111111111111", "positions_angstrom": [[7.006, 4.454, 11.829], [1.154, 4.315, 15.03], [2.674, 8.621, 10.252], [9.167, 7.34, 13.013], [5.749, 4.319, 12.806], [1.683, 9.349, 5.845], [9.223, 6.796, 9.518], [3.358, 4.165, 8.441], [4.925, 0.256, 5.602], [8.513, 7.948, 10.406], [9.61, 0.079, 6.029], [5.833, 0.377, 8.069], [3.363, 1.76, 11.284], [0.012, 7.313, 8.721], [5.95, 8.423, 5.273], [5.747, 9.278, 8.339], [7.887, 2.314, 9.933], [0.301, 4.109, 12.207], [7.364, 8.308, 6.117], [6.174, 1.009, 11.929], [2.105, 6.207, 7.688], [7.204, 6.005, 11.48], [8.967, 1.576, 5.851], [8.292, 3.931, 12.688], [4.511, 8.769, 7.394], [5.334, 8.659, 9.789], [7.072, 8.589, 7.7], [4.584, 9.181, 5.8], [7.019, 3.624, 10.401], [2.837, 0.296, 11.649], [1.116, 0.447, 8.15], [0.226, 0.157, 19.969], [8.209, 4.13, 6.541], [3.106, 8.949, 5.122], [6.961, 8.282, 12.536], [1.637, 6.281, 12.069], [9.29, 2.386, 10.77], [5.418, 10.139, 12.189], [8.014, 2.541, 6.773], [8.266, 6.064, 8.442], [8.023, 7.344, 11.833], [0.682, 6.831, 7.316], [0.907, 7.991, 6.238], [2.4, 2.856, 11.898], [5.479, 8.708, 12.9], [1.533, 2.036, 8.135], [9.548, 3.059, 12.22], [8.243, 2.182, 8.345], [1.471, 4.908, 9.883], [2.145, 10.183, 7.157], [6.48, 2.259, 6.365], [1.766, 9.779, 10.953], [10.131, 0.107, 7.587], [10.202, 5.732, 6.66], [4.841, 2.003, 11.95], [7.892, 6.78, 5.948], [8.597, 5.654, 6.892], [3.987, 2.076, 7.175], [8.492, 9.428, 5.709], [9.744, 5.789, 10.682], [0.712, 5.342, 11.224], [3.801, 6.385, 9.796], [7.037, 1.046, 10.557], [5.31, 1.259, 6.806], [0.48, 10.253, 5.151], [3.608, 1.874, 9.712], [3.064, 2.584, 8.373], [1.063, 10.5, 9.692], [4.356, 7.803, 12.103], [2.675, 5.5, 9.008], [4.06, 7.848, 10.457], [8.732, 7.769, 14.55], [0.962, 2.647, 19.55], [10.24, 7.746, 15.239], [2.151, 9.209, 21.89], [10.177, 2.067, 13.328], [5.619, 9.808, 18.959], [3.118, 6.49, 15.305], [9.149, 9.209, 21.888], [2.184, 0.949, 19.477], [8.921, 9.697, 18.814], [3.901, 8.883, 23.702], [9.683, 7.828, 19.044], [4.984, 7.878, 18.782], [7.489, 1.285, 16.003], [2.147, 1.236, 21.688], [6.846, 5.437, 16.302], [0.496, 5.219, 20.05], [10.217, 9.664, 17.185], [5.65, 3.957, 21.888], [7.318, 9.933, 20.073], [9.151, 3.961, 21.892], [5.688, 6.02, 19.188], [10.206, 2.216, 16.519], [3.9, 1.19, 23.642], [0.399, 6.442, 23.653], [3.902, 10.322, 22.172], [9.221, 3.834, 18.567], [7.4, 6.441, 23.648], [2.151, 3.961, 21.887], [7.368, 5.409, 20.177], [7.384, 6.347, 17.965], [3.48, 2.6, 19.666], [5.549, 2.653, 19.834], [0.403, 3.631, 23.701], [4.917, 1.026, 15.05], [5.65, 7.736, 23.278], [0.399, 10.324, 22.173], [10.467, 4.081, 16.659], [7.399, 3.631, 23.703], [4.808, 5.959, 17.111], [0.399, 8.884, 23.701], [9.148, 1.237, 21.691], [5.472, 4.015, 15.629], [3.42, 4.697, 15.952], [2.576, 9.03, 15.578], [6.049, 3.966, 18.333], [7.58, 2.558, 17.59], [9.137, 5.858, 19.297], [9.149, 7.737, 23.279], [9.151, 6.488, 21.694], [3.902, 6.441, 23.65], [5.65, 2.485, 23.278], [5.648, 1.236, 21.692], [0.4, 1.191, 23.644], [3.772, 7.804, 16.84], [7.398, 8.882, 23.702], [7.256, 9.432, 17.559], [5.648, 6.484, 21.694], [8.245, 4.054, 16.248], [9.15, 2.486, 23.277], [2.149, 7.738, 23.282], [2.442, 0.877, 17.566], [7.517, 2.616, 20.062], [0.4, 5.076, 22.179], [5.651, 9.207, 21.886], [3.901, 5.074, 22.177], [7.401, 1.19, 23.649], [9.509, 2.231, 19.912], [7.401, 5.073, 22.176], [2.149, 6.488, 21.697], [2.15, 2.486, 23.274], [7.401, 10.324, 22.175], [3.9, 3.632, 23.702], [6.443, 10.094, 15.743], [2.204, 4.229, 19.504], [2.08, 4.334, 17.484], [4.732, 9.715, 16.956], [6.916, 1.596, 13.237], [0.854, 9.257, 12.14], [5.893, 1.325, 18.402], [3.913, 10.401, 19.988], [2.159, 7.585, 17.881], [1.772, 1.1, 14.634], [1.592, 2.873, 13.691], [5.4, 2.78, 14.029], [9.857, 0.523, 15.212], [5.33, 8.781, 14.516], [10.105, 5.967, 17.377], [7.646, 6.708, 15.064], [3.189, 0.388, 15.845], [1.685, 7.77, 13.657], [8.15, 9.285, 14.791], [3.452, 3.343, 14.415], [8.827, 1.175, 18.415], [0.322, 7.8, 17.254], [3.962, 5.138, 19.98]]}, "run_times": ["melt and quench of 2 cells with the learned potential PET-MAD, 64 runs (167 atoms): 2,199 to 6,487 s each on 4 vCPUs (AMD EPYC, Intel Xeon).", "r²SCAN relaxation, 127 runs (167 atoms): 126 to 1,233 s each on 16 vCPUs (AMD EPYC, Intel Xeon).", "HSE06 single point, 4 runs (167 atoms): 661 to 1,401 s each on 16 vCPUs (AMD EPYC, Intel Xeon)."]}